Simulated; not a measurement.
{"formula": "SrCa2Mg9", "space_group": "R-3m", "property": "Bader charges", "method": {"name": "r²SCAN, with Bader's analysis of the density", "program": "our DFT code", "known_error": "In our tests on over 100 crystals, our DFT code's and VASP's mean charges of an element differed by 0.01 e in the median, and by about 0.3 e at most, in perchlorates, where our DFT code's match a calculation with all the electrons."}, "notes": ["Sites are numbered by element in the order of the structure's list, and are given only where an element's atoms differ by 0.05 e or more.", "A Bader charge is not an oxidation state: in a salt it's usually smaller, and in an alloy it also counts how the atoms share the space.", "Our own script averages the atoms' charges, and gives any maximum of the density on a bond between two like atoms of a non-metal or metalloid to those atoms.", "Electrons between the atoms, as in an electride, count as an atom's unless the density has a maximum there."], "values": {"mean_charges_e": {"Sr": 1.28, "Ca": 1.27, "Mg": -0.4}, "charges_of_unlike_sites_e": {"Mg1": -1.06, "Mg2": -0.88, "Mg3": -0.13}, "mean_basin_volumes_Å3": {"Sr": 24.0, "Ca": 18.3, "Mg": 30.4}, "electrons_outside_the_atoms_per_formula_unit": 0.2}, "structure": {"cell": {"a": 6.231, "c": 30.014}, "sites": [["Sr", "3a", 0, 0, 0], ["Ca", "6c", 0, 0, 0.1438], ["Mg", "3b", 0, 0, 0.5], ["Mg", "6c", 0, 0, 0.3336], ["Mg", "18h", 0.1651, 0.8349, 0.2494]], "relaxed_in": "r²SCAN", "starting_structure": "a calculated one from the Alexandria database"}, "ground_state": {"method": "r²SCAN", "program": "our DFT code", "energy_above_hull_meV_per_atom": 8, "magnetic_order": "none"}, "notes_on_the_results": {"notes": ["The density has maxima away from the nuclei, whose 0.20 electrons per formula unit belong to no atom."]}, "run_times": {"this_property": ["Our DFT code, r²SCAN single point with Bader charges (12 atoms, 256 k-points): 46 s on 4 vCPUs (AMD EPYC)."]}}